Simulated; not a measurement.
{"formula": "Rb2PbW3O12", "space_group": "R-3m", "property": "effective masses", "method": {"name": "r²SCAN without spin–orbit coupling or phonons, as the bare bands' conductivity masses, averaged over each edge's carriers at 300 K", "program": "The DFT code and BoltzTraP2 26.3.1", "known_error": "Without spin–orbit coupling, masses in compounds of Tl, Pb, Bi, Po or At can be far off, and in our tests on two lead chalcogenides were about four times the measured ones or more."}, "notes": ["A carrier's mass is the harmonic mean over directions.", "The distance to the next band is the least at one k-point, among the states within 0.1 eV of the edge.", "Spin–orbit coupling on its heavy atoms can change the masses markedly.", "Coordinates of k are in the reciprocal axes of the conventional cell.", "The remaining notes are on the crystal's structure and ground state.", "The gap in r²SCAN is typically 20 to 30% too narrow, by our tests.", "With spin–orbit coupling a gap in r²SCAN is usually too narrow, so it needn't be nearer the real one than the gap without."], "caution": "Some of these results are doubtful; see the notes after them.", "values": {"electron_mass_mₑ": 2.4, "electron_masses_by_direction_mₑ": {"in the ab plane": 2.5, "along c": 2.1}, "electron_density_of_states_mass_mₑ": 8.7, "effective_density_of_conduction_states_at_300_K_per_cm3": 6.5e+20, "conduction_bottom_at": "zone-boundary point k = (0.5, 0, 0.5)", "distance_to_the_next_conduction_band_eV": 0.0, "hole_mass_mₑ": 2.9, "hole_masses_by_direction_mₑ": {"in the ab plane": 5.1, "along c": 1.6}, "hole_density_of_states_mass_mₑ": 12, "effective_density_of_valence_states_at_300_K_per_cm3": 1e+21, "valence_top_at": "near k = (0.18, 0.12, 0.94)", "distance_to_the_next_valence_band_eV": 0.0}, "structure": {"cell": {"a": 7.341, "c": 18.262}, "sites": [["Rb", "6c", 0, 0, 0.3704], ["Pb", "3a", 0, 0, 0], ["W", "9d", 0.5, 0, 0.5], ["O", "18h", 0.1219, 0.8781, 0.1804], ["O", "18h", 0.1412, 0.8588, 0.9349]], "relaxed_in": "r²SCAN", "starting_structure": "a calculated one from the Alexandria database"}, "ground_state": {"method": "r²SCAN", "program": "dft", "energy_above_hull_meV_per_atom": 36, "magnetic_order": "none"}, "notes_on_the_results": {"notes": ["With spin–orbit coupling the conduction bottom is at Γ, so the electrons' masses may differ from these."]}, "run_times": {"this_property": ["r²SCAN single point with band energies, 2 runs (18 atoms, 3×3×3 k-mesh): 8 s (bands at 2 k-points) and 23 s (bands at 32 k-points) on 4 vCPUs (Intel Xeon).", "r²SCAN single point with band energies, 5 runs (18 atoms, 3×3×3 k-mesh): from 10 s (bands at 197 k-points) to 33 s (bands at 320 k-points) on 16 vCPUs, summing to 85 s.", "BoltzTraP2, band interpolation and Boltzmann transport (18 atoms, 10 bands, 660 irreducible k-points): 22 s on 4 vCPUs (AMD EPYC).", "Together these used 26 vCPU-minutes."]}}